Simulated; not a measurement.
{"formula": "K2Cu2US4", "space_group": "C2/m", "property": "orbital make-up of the electronic states", "method": {"name": "r²SCAN, with Löwdin's projections of the states", "program": "our DFT code", "known_error": "In our tests on 61 crystals, our DFT code and VASP agreed within 0.05 eV on a centre and 1 point on a share nine times in ten, but another choice of orbitals often changes a share by 10 to 60% of itself, and typically moves a centre by 0.1 eV, or by 0.3 for an early metal's d and 0.7 for a metal's p."}, "notes": ["Our DFT code projects the states on free atoms' orbitals, made orthogonal by Löwdin's method, and our own script averages over energy, so counts and shares are approximate.", "A shell's centre is the mean energy of the middle 80% of its filled states, over all its element's atoms, and its marks are the means around their 10% and 90% points. Its count includes its share of the bonds, so a formally empty shell has one too.", "Energies are from the valence-band top, and states are counted down to −12 eV, or −17 for K 3p, U 6d and S 3p. A shell may have gaps between its marks, so its centre is a mean and needn't be a level. Weight in a distant band can pull a mark far out, and the centre too.", "In reality the 5f states of U are much changed by spin–orbit coupling and by correlation, which are left out, so their figures are only a rough guide.", "The shares of the highest filled and the lowest empty state are means over any states that are degenerate with them. Those within 0.3 eV can differ, since a flatter band nearby can outweigh that state.", "The rest of the states lies in shells that aren't named, such as most elements' outer s, or in no orbital, as between the atoms. Most metals' empty p shells aren't projected on, so their neighbours' counts and shares take in part of that weight.", "The d shell of U is wide enough to take in part of the neighbours' states, so its weight in the filled states can be too high.", "The remaining notes are on the crystal's structure and ground state.", "A partly filled 5f shell has several states in r²SCAN, and a calculation can end in one that is up to 0.1 eV per atom above the lowest, with another gap and another ranking of the magnetic orders.", "The ground state's moments on uranium are the spins alone, without the orbital moments that spin–orbit coupling brings. The real moments on uranium, and their order, may be quite different, or they may vanish.", "r²SCAN puts the filled 5f levels of uranium too high and the empty ones too low, so the real gap may be much wider than r²SCAN's.", "r²SCAN can choose the wrong magnetic order, or give one to a crystal that really has none."], "caution": "The crystal's structure or ground state is in some doubt; see the notes after the results.", "structure": {"cell": {"a": 14.323, "b": 3.96, "c": 7.561, "beta": 110.1}, "sites": [["K", "4i", 0.1355, 0, 0.5631], ["Cu", "4i", 0.3184, 0, 0.0144], ["U", "2a", 0, 0, 0], ["S", "4i", 0.1999, 0, 0.172], ["S", "4i", 0.478, 0, 0.2336]], "relaxed_in": "r²SCAN", "starting_structure": "a calculated one, made by putting other elements into a structure from the Materials Project or the Crystallography Open Database and relaxing it with the learned potential PET-OMat"}, "values": {"filled_shells": {"K 3p": {"electrons_per_atom": 6.0, "centre_eV": -14.86, "lower_mark_eV": -15.0, "upper_mark_eV": -14.6}, "Cu 3d": {"electrons_per_atom": 9.7, "centre_eV": -2.57, "lower_mark_eV": -4.3, "upper_mark_eV": -1.4}, "U 6d": {"electrons_per_atom": 2.5, "centre_eV": null, "lower_mark_eV": null, "upper_mark_eV": -1.9}, "U 5f": {"electrons_per_atom": 2.9, "centre_eV": -1.0, "lower_mark_eV": -3.3, "upper_mark_eV": -0.3}, "S 3p": {"electrons_per_atom": 4.8, "centre_eV": -3.76, "lower_mark_eV": -5.4, "upper_mark_eV": -1.5}}, "shares_within_0.3_eV_of_the_valence_band_top_percent": {"U 5f": 80, "S 3p": 11, "U 6d": 4, "Cu 3d": 2, "the rest": 2}, "shares_within_0.3_eV_of_the_conduction_band_bottom_percent": {"U 5f": 82, "S 3p": 11, "Cu 3d": 2, "U 6d": 1, "the rest": 4}, "shares_of_the_highest_filled_state_percent": {"U 5f": 83, "S 3p": 14, "Cu 3d": 2, "the rest": 1}, "shares_of_the_lowest_empty_state_percent": {"U 5f": 78, "S 3p": 12, "Cu 3d": 4, "the rest": 5}}, "ground_state": {"method": "r²SCAN", "program": "our DFT code", "energy_above_hull_meV_per_atom": 0, "magnetic_order": "antiferromagnetic", "kind_of_order_is_decided_in_this_method": false}, "notes_on_the_results": {"notes": ["Part of U 6d lies far down, among the s bands, which pull its lower mark down to −13.5 eV, and can pull its centre too, which comes out at −5.41 eV, so neither is given as a value.", "The highest energy at which K 3p holds most of the states is −14.69 eV, and the next band begins 0.35 eV above that.", "The remaining notes are on the crystal's structure and ground state.", "The magnetic order is undecided, since the lowest states are too close to rank with confidence.", "The gap depends on the order: in r²SCAN and on the same k-points, another state, with a net moment of 2.0 μB per formula unit, has a gap that is 0.14 eV narrower."]}, "run_times": {"this_property": ["Our DFT code, r²SCAN single point with density of states (18 atoms, 8×8×8 k-mesh, 15×15×15 k-mesh for the density of states, spin-polarised): 8.0 min on 16 vCPUs (Intel Xeon)."]}}